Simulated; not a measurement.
{"formula": "Sc6GeTe3S2", "space_group": "C2/m", "property": "electric field gradients and quadrupole couplings", "method": {"name": "r²SCAN", "program": "dft", "known_error": "In our tests on 74 crystals, 83 quadrupole couplings of various elements lay typically 10% from the measured ones, and within 25% four times in five, though small ones can be far off."}, "notes": ["The gradients are for atoms at rest. Vzz is the tensor's principal value of largest size. A coupling is the size of eQVzz/h, for the isotope's tabulated quadrupole moment Q (Stone, IAEA, INDC(NDS)-0833, 2021). A site's number counts its element's sites in the structure's order.", "Spin–orbit coupling is left out, which can move the gradients at and beside Te. In our tests it moved some heavy elements' by next to nothing, and Bi's in Bi₂Se₃ by over half."], "caution": "Some of these results are doubtful; see the notes after them.", "structure": {"cell": {"a": 6.785, "b": 11.737, "c": 7.001, "beta": 108.87}, "sites": [["Sc", "4i", 0.2663, 0, 0.7933], ["Sc", "8j", 0.2367, 0.1677, 0.2076], ["Ge", "2a", 0, 0, 0], ["Te", "2d", 0, 0.5, 0.5], ["Te", "4h", 0, 0.1659, 0.5], ["S", "4g", 0, 0.3334, 0]], "relaxed_in": "r²SCAN", "starting_structure": "a calculated one from the Alexandria database"}, "values": {"sites": {"Sc1": {"Vzz_1e21_V_per_m2": -1.85, "asymmetry": 0.03, "Vzz_axis": "towards a neighbouring Ge", "isotope": "45Sc", "quadrupole_coupling_size_MHz": 9.84, "highest_NQR_line_MHz": 2.11}, "Sc2": {"Vzz_1e21_V_per_m2": -1.95, "asymmetry": 0.02, "Vzz_axis": "towards a neighbouring Ge", "isotope": "45Sc", "quadrupole_coupling_size_MHz": 10.4, "highest_NQR_line_MHz": 2.22}, "Ge": {"Vzz_1e21_V_per_m2": 0.95, "asymmetry": 0.03, "isotope": "73Ge", "quadrupole_coupling_size_MHz": 4.51, "highest_NQR_line_MHz": 0.751}, "Te1": {"Vzz_1e21_V_per_m2": 6.61, "asymmetry": 0.2}, "Te2": {"Vzz_1e21_V_per_m2": 6.58, "asymmetry": 0.12}, "S": {"Vzz_1e21_V_per_m2": -0.67, "asymmetry": 0.12, "isotope": "33S", "quadrupole_coupling_size_MHz": 1.12, "highest_NQR_line_MHz": 0.564}}}, "ground_state": {"method": "r²SCAN", "program": "dft", "energy_above_hull_meV_per_atom": 30, "magnetic_order": "none"}, "notes_on_the_results": {"notes": ["At Ge, Te1, Te2 and S, a coarser mesh of k-points may change the gradient by up to a quarter, or by 0.04 × 10²¹ V/m² where it is small."]}, "run_times": {"this_property": ["r²SCAN single point with electric field gradients, 2 runs (12 atoms): 16 s (360 k-points) and 27 s (720 k-points) on 16 vCPUs (AMD EPYC)."]}}